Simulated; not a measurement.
{"formula": "ZnNiCoO(PO4)2", "space_group": "Pnma", "property": "magnetic ground state among collinear orders", "method": {"name": "r²SCAN+U (U = 2.4 eV on Ni and 2.3 eV on Co)", "program": "dft", "known_error": "On oxides and halides with a U in our tests, it told rightly whether a magnet has a net moment or is an antiferromagnet in 158 of 184, missed measured ordered moments by 0.3 μB on average, and gave an order to 10 of 11 that really have none. Its competing phases and elements may have used any of our builds. Put on one zero, their energies agreed within 0.13 meV per atom in nine of ten, but about one magnetic run in fifty ended in another state."}, "notes": ["The moments are spins alone, and a site's is that within a sphere whose radius is about 0.4 of its atom's shortest bond.", "A label such as O1 counts that element's sites, in the structure's order.", "In our tests on oxides, the gap in r²SCAN with a U missed measured ones by 0.5 eV on average, and was about as often too wide as too narrow."], "caution": "Some of these results are doubtful; see the notes after them.", "structure": {"cell": {"a": 13.847, "b": 6.129, "c": 7.425}, "sites": [["Zn", "4c", 0.2268, 0.25, 0.0697], ["Ni", "4a", 0, 0, 0], ["Co", "4c", 0.1172, 0.25, 0.6571], ["P", "4c", 0.3028, 0.25, 0.6233], ["P", "4c", 0.4342, 0.25, 0.1492], ["O", "4c", 0.0041, 0.25, 0.5029], ["O", "4c", 0.054, 0.25, 0.8516], ["O", "4c", 0.2173, 0.25, 0.4852], ["O", "4c", 0.2504, 0.25, 0.8061], ["O", "4c", 0.4858, 0.25, 0.332], ["O", "8d", 0.1403, 0.5615, 0.6438], ["O", "8d", 0.1403, 0.5363, 0.0972]], "relaxed_in": "r²SCAN+U (U = 2.4 eV on Ni and 2.3 eV on Co)", "starting_structure": "a calculated one from the Materials Project"}, "values": {"magnetic_order": "ferrimagnetic", "kind_of_order_is_decided_in_this_method": false, "net_moment_μB_per_formula_unit": 1.0, "magnetisation_T": 0.074, "site_moments_μB": {"Ni": -1.65, "Co": 2.17, "O1": 0.06, "O2": 0.23, "O4": 0.03, "O5": -0.04}, "list_of_orders": [{"order": "the ground state's order (spins opposed in none of the Ni–Ni pairs at 3.06 Å, all of the Co–Ni pairs at 3.41 Å, none of the Co–Co pairs at 5.04 Å and all of the Co–Ni pairs at 5.64 Å)", "energy_meV_per_magnetic_atom": -38}, {"order": "spins opposed in none of the Ni–Ni pairs at 3.06 Å, all of the Co–Ni pairs at 3.41 Å, all of the Co–Co pairs at 5.04 Å and half of the Co–Ni pairs at 5.64 Å", "energy_meV_per_magnetic_atom": -37}, {"order": "spins opposed in none of the Ni–Ni pairs at 3.06 Å, all of the Co–Ni pairs at 3.41 Å, none of the Co–Co pairs at 5.04 Å and none of the Co–Ni pairs at 5.64 Å", "energy_meV_per_magnetic_atom": -37}, {"order": "spins opposed in all of the Ni–Ni pairs at 3.06 Å, half of the Co–Ni pairs at 3.41 Å, all of the Co–Co pairs at 5.04 Å and half of the Co–Ni pairs at 5.64 Å", "energy_meV_per_magnetic_atom": -25}, {"order": "parallel spins", "energy_meV_per_magnetic_atom": 0}]}, "ground_state": {"method": "r²SCAN+U", "program": "dft", "energy_above_hull_meV_per_atom": 104}, "notes_on_the_results": {"notes": ["A second start reached a lower form with another magnetic state, so the kind of order isn't decided.", "By their coarse meshes of k-points, the list's energies can be several meV off.", "Started from a learned potential's guess instead, DFT relaxes the crystal into another form, with space group Pnma and 10.79 Å³ per atom, which is 10 meV per atom lower, and which the energy above the hull doesn't count. That form is antiferromagnetic, with moments of up to 1.77 μB within atomic spheres.", "The magnetic order is undecided, since the lowest states are too close to rank with confidence. One of them has opposed spins and no net moment, and the values are for another. Spins are parallel out to 3.06 Å, and opposed in all of the Co–Ni pairs at 3.39 Å.", "This is the lowest state found from 32 collinear starts. The list's distances and energies, per Ni or Co atom, are from rougher runs with fewer k-points, on the structure relaxed from parallel spins. With the two compared states relaxed and with the full k-points, this state lies 48 meV per Ni or Co atom below parallel spins. The gap depends on the order: in r²SCAN+U and on the same k-points, another state, with opposed spins and no net moment, has a gap that is 0.09 eV wider. The list leaves out further states, from −32 up.", "The electrons with a U may settle in several states, and this is the lowest that a search found in this cell. A run that starts from free atoms' orbitals, with high parallel spins, ends instead in another insulating state with moments of 3.0 μB. Before DFT's relaxation, which may have begun from a structure that a learned potential had relaxed, that lies 23 meV per atom above the lowest state that a search of the orbitals finds."]}}